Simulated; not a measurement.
{"formula": "SbN2Te2", "space_group": "C2/m", "property": "optical response and colour of a metal", "method": {"name": "r²SCAN+rVV10", "program": "dft", "known_error": "In our tests on 21 metals, its reflectance near 633 nm missed the measured one by 4 percentage points in the median, but by 19 to 28 in copper, TiN and AuAl₂, and in an earlier test by 38 in VN."}, "notes": ["The spectrum is that of independent particles, without local fields or spin–orbit coupling. The free electrons' damping isn't calculated, but taken as 0.1 eV. The transitions between bands are smeared by 0.1 eV, and their lifetimes, which would smooth peaks and dips, are left out.", "A reflectance is a flat surface's at normal incidence, and the colour is that of its mirror reflection in daylight. They and ε are means over polarisations. The film is free-standing and has that mean ε, and the sunlight is AM1.5G. The sphere is far smaller than the wavelength, and a value for a range is a mean over photon energy. The dip is the lowest clear local minimum from 390 to 750 nm, and its place is only rough.", "Local fields would change ε most for light polarised perpendicular to its layers.", "The lowest plasmon is taken as the first energy at which ε₁ rises through zero with an ε₂ under 2, or under 5 if that zero is sharp. The strongest peak of energy loss can lie far higher."], "caution": "The crystal's structure or ground state is in some doubt; see the notes after the results.", "values": {"unscreened_plasma_energy_of_free_electrons_eV": 2.59, "least_unscreened_plasma_energy_over_polarisations_eV": 0.11, "polarisation_of_plasmon_and_onset": "in the direction in which the crystal conducts best", "lowest_plasmon_eV": 6.37, "interband_onset_eV": 0.3, "reflectance_percent": {"450 nm": 45, "550 nm": 37, "633 nm": 26, "650 nm": 27}, "permittivity_at_633_nm": {"ε1": 8.5, "ε2": 2.8}, "dip_in_reflectance": {"wavelength_nm": 630, "reflectance_percent": 26}, "interband_ε2": {"0.5 eV": 3.7, "0.75 eV": 2.9, "1 eV": 2.2, "1.25 eV": 4.5, "1.5 eV": 3.4, "2 eV": 2.2, "3 eV": 14, "5 eV": 5.8}, "colour_CIELAB": {"L*": 66, "a*": -9, "b*": -11, "C*": 14}, "sunlight_absorbed_by_an_opaque_piece_percent": 65, "daylight_through_a_10_nm_film_percent": 51, "width_of_hyperbolic_range_eV": 0.41, "absorption_of_a_small_sphere_in_water_um2_per_um3": {"400 to 700 nm": 6.5, "700 to 1350 nm": 4.3}, "mean_interband_ε2_from_800_to_2500_nm": 3.1}, "structure": {"cell": {"a": 7.053, "b": 4.077, "c": 11.292, "beta": 114.27}, "sites": [["Sb", "2a", 0, 0, 0], ["N", "4i", 0.4386, 0.5, 0.5178], ["Te", "4i", 0.4504, 0, 0.1777]], "relaxed_in": "r²SCAN+rVV10", "starting_structure": "a calculated one from the Alexandria database"}, "ground_state": {"method": "r²SCAN+rVV10", "program": "dft", "energy_above_hull_meV_per_atom": 75, "magnetic_order": "none"}, "notes_on_the_results": {"notes": ["The free electrons' plasma energy is 2.59 eV (3.2 along a, 3.2 along b and 0.1 perpendicular to the ab plane). The plasmon is given for light polarised in the direction in which the crystal conducts best. That polarisation's ε₁ first rises through zero at 0.90 eV, but with an ε₂ of 4.8 that is too damped to count as a plasmon. With such a loss a zero counts only if its width is under a fifth of its energy, and this one's width is 0.30 eV, which depends on the assumed damping. The lowest zero that is sharp, or has little loss, is the plasmon at 6.37 eV.", "Up to 8 eV, the mean ε₂ of the transitions between bands has local peaks of 3.6 at 0.6 eV, 5.5 at 1.8 eV, 19 at 3.3 eV and 14 at 4.2 eV. For light polarised in the direction in which the crystal conducts best, the ε₂ of the transitions between bands first reaches 1 at 0.30 eV. A clear window, in which it stays under 1 just above the plasmon, is looked for only where the plasmon lies under 5 eV.", "At 633 nm, depending on the polarisation, the reflectance runs from 25 to 30%, a contrast of 5 points.", "Between 0.5 and 5 eV, a small sphere of it in water absorbs with its most prominent peak at 0.84 eV, where its cross-section for each volume is 10 μm² per μm³ and ε is −2.1 + 5.4i for the polarisation that absorbs most. By 5 eV that cross-section has risen further, to 91. The sphere's plasmon needs ε₁ near −3.5 and a small ε₂.", "From 0.3 eV, the lowest energy that is looked at, to 0.71 eV the crystal is hyperbolic: ε₁ is negative for one polarisation and positive for another, and in both larger in size than ε₂. The loss matters least at 0.33 eV, where ε is −68 + 27i along a and 8.8 + 0.03i perpendicular to the ab plane. Its upper end is set by the negative ε₁, and just beyond it ε is −7.0 + 7.2i along a.", "The remaining notes are on the crystal's structure and ground state.", "The crystal's relaxation moved far from the starting structure."]}, "run_times": {"this_property": ["r²SCAN+rVV10 single point with independent-particle optics (5 atoms, 432 k-points, 70 bands, k·p interpolation between the k-points): 1.9 min on 4 vCPUs (Intel Xeon)."]}}